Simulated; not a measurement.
{"formula": "LiNbO2F2", "space_group": "P2_1/c", "property": "Bader charges", "method": {"name": "r²SCAN, with Bader's analysis of the density", "program": "our DFT code", "known_error": "In our tests on over 100 crystals, our DFT code's and VASP's mean charges of an element differed by 0.01 e in the median, and by about 0.3 e at most, in perchlorates, where our DFT code's match a calculation with all the electrons."}, "notes": ["A Bader charge is not an oxidation state: in a salt it's usually smaller, and in an alloy it also counts how the atoms share the space.", "Our own script averages the atoms' charges, and gives any maximum of the density on a bond between two like atoms of a non-metal or metalloid to those atoms.", "The remaining notes are on the crystal's structure and ground state.", "In a wide-gap oxide of Ti, V, Nb, Ta, Mo or W, the gap in r²SCAN is typically 0 to 15% below the measured edge of absorption, by our tests."], "values": {"mean_charges_e": {"Li": 0.92, "Nb": 2.95, "O": -1.16, "F": -0.78}, "mean_basin_volumes_Å3": {"Li": 3.1, "Nb": 9.0, "O": 13.8, "F": 14.0}}, "structure": {"cell": {"a": 7.449, "b": 5.031, "c": 7.406, "beta": 102.43}, "sites": [["Li", "4e", 0.1487, 0.2395, 0.3341], ["Nb", "4e", 0.3323, 0.7325, 0.1619], ["O", "4e", 0.3052, 0.605, 0.929], ["O", "4e", 0.4433, 0.0743, 0.8016], ["F", "4e", 0.0892, 0.5778, 0.1925], ["F", "4e", 0.1889, 0.0644, 0.0825]], "relaxed_in": "r²SCAN", "starting_structure": "a calculated one from the Materials Project"}, "ground_state": {"method": "r²SCAN", "program": "our DFT code", "energy_above_hull_meV_per_atom": 9, "magnetic_order": "none"}, "run_times": {"this_property": ["Our DFT code, r²SCAN single point with Bader charges (24 atoms, 144 k-points): 19 s on 16 vCPUs (Intel Xeon)."]}}